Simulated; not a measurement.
{"formula": "Sc2NiGe2", "space_group": "C2/m", "property": "orbital make-up of the electronic states", "method": {"name": "r²SCAN, with Löwdin's projections of the states", "program": "our DFT code", "known_error": "In our tests on 61 crystals, our DFT code and VASP agreed within 0.05 eV on a centre and 1 point on a share nine times in ten, but another choice of orbitals often changes a share by 10 to 60% of itself, and typically moves a centre by 0.1 eV, or by 0.3 for an early metal's d and 0.7 for a metal's p."}, "notes": ["Our DFT code projects the states on free atoms' orbitals, made orthogonal by Löwdin's method, and our own script averages over energy, so counts and shares are approximate.", "A shell's centre is the mean energy of the middle 80% of its filled states, over all its element's atoms, and its marks are the means around their 10% and 90% points. Its count includes its share of the bonds, so a formally empty shell has one too.", "Energies are from the Fermi level, and states are counted down to −12 eV, or −17 for Sc 3d, Ge 4s and Ge 4p. A shell may have gaps between its marks, so its centre is a mean and needn't be a level. Weight in a distant band can pull a mark far out, and the centre too.", "Densities of states are of both spins, and are converged to about 5%, except beside narrow peaks and in dips. Those at the Fermi level are averaged over about 0.1 eV, so beside a steep edge they take in its tail.", "The rest of the states lies in shells that aren't named, such as most elements' outer s, or in no orbital, as between the atoms. Most metals' empty p shells aren't projected on, so their neighbours' counts and shares take in part of that weight.", "The d shell of Sc is wide enough to take in part of the neighbours' states, so its weight in the filled states and at the Fermi level can be too high.", "The remaining notes are on the crystal's structure and ground state.", "r²SCAN can give a metal moments that are too large, or that the real one lacks, and can choose the wrong order."], "values": {"filled_shells": {"Sc 3d": {"electrons_per_atom": 1.9, "centre_eV": -1.99, "lower_mark_eV": -6.3, "upper_mark_eV": -0.2}, "Ni 3d": {"electrons_per_atom": 8.9, "centre_eV": -2.18, "lower_mark_eV": -3.5, "upper_mark_eV": -1.0}, "Ge 4s": {"electrons_per_atom": 1.4, "centre_eV": -9.17, "lower_mark_eV": -10.9, "upper_mark_eV": -5.4}, "Ge 4p": {"electrons_per_atom": 3.2, "centre_eV": -3.21, "lower_mark_eV": -6.0, "upper_mark_eV": -1.1}}, "states_at_the_fermi_level_per_eV_per_atom": 0.49, "mean_states_per_eV_per_atom_in_ranges_from_the_fermi_level": {"−1.5 to 0 eV": 0.62, "−0.3 to 0 eV": 0.6, "0 to 0.3 eV": 0.46, "0 to 1.5 eV": 0.53}, "shares_at_the_fermi_level_percent": {"Sc 3d": 60, "Ni 3d": 18, "Ge 4p": 15, "Ge 4s": 1, "the rest": 7}, "states_at_the_fermi_level_per_eV_per_atom_of_its_element": {"Sc 3d": 0.73, "Ni 3d": 0.44, "Ge 4s": 0.011, "Ge 4p": 0.18}}, "structure": {"cell": {"a": 9.852, "b": 4.044, "c": 9.604, "beta": 117.56}, "sites": [["Sc", "4i", 0.0058, 0, 0.3296], ["Sc", "4i", 0.1836, 0, 0.1048], ["Ni", "4i", 0.2771, 0, 0.6483], ["Ge", "4i", 0.3514, 0, 0.4328], ["Ge", "4i", 0.4786, 0, 0.1222]], "relaxed_in": "r²SCAN", "starting_structure": "a calculated one from the Open Quantum Materials Database"}, "ground_state": {"method": "r²SCAN", "program": "our DFT code", "energy_above_hull_meV_per_atom": 13, "magnetic_order": "ferromagnetic"}, "notes_on_the_results": {"notes": ["Within 1.5 eV of the Fermi level the density of states, per eV and atom and averaged over about 0.1 eV, is highest (1.02) at the lower end of that range. Within 1.5 eV of the Fermi level it is lowest (0.43) at +0.10 eV."]}, "run_times": {"this_property": ["Our DFT code, r²SCAN single point with density of states (10 atoms, 10×10×10 k-mesh, 18×18×18 k-mesh for the density of states, spin-polarised): 4.2 min on 16 vCPUs (AMD EPYC)."]}}